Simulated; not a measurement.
{"formula": "Sr2Nb2O7", "space_group": "C2/m", "property": "band gap", "method": {"name": "HSE06, without phonons or spin–orbit coupling, but for the values that name the coupling", "program": "dft"}, "notes": ["HSE06's band edges were sought on its k-mesh, at points where the ground state's bands lie at or near their edges, and where its own levels pointed to a narrower gap. So a place that symmetry doesn't fix is usually taken from those bands, and is only rough.", "Coordinates of k are in the reciprocal axes of the conventional cell."], "values": {"band_gap_eV": 5.6, "gap_type": "indirect", "valence_top_at": "zone-boundary point k = (0, 1, 0)", "conduction_bottom_at": "near k = (0.47, 0, 0.4)", "least_direct_gap_eV": 5.78, "least_direct_gap_at": "near k = (0.53, 0, 0.16)", "band_gap_with_spin_orbit_eV": 5.59}, "measured": ["Measured on Sr2Nb2O7 (layered perovskite, Cmc21): band gap 3.9 eV.", "Measured on Sr2Nb2O7 (layered perovskite, Cmc21): band gap 3.87 eV (powder, UV-vis diffuse reflectance spectroscopy).", "Measured on Sr2Nb2O7 ((110) layered perovskite, Cmc21): band gap 4.1 eV.", "Measured on Sr2Nb2O7 (phase not stated): band gap 3.9 eV (indirect, with tail to 3.4 eV, photoelectrolysis quantum efficiency)."], "structure": {"cell": {"a": 6.992, "b": 10.256, "c": 5.599, "beta": 102.14}, "sites": [["Sr", "4g", 0, 0.3119, 0], ["Nb", "4i", 0.2475, 0, 0.3981], ["O", "2c", 0, 0, 0.5], ["O", "4i", 0.4282, 0, 0.7006], ["O", "8j", 0.2292, 0.1498, 0.2164]], "relaxed_in": "r²SCAN", "starting_structure": "a calculated one from the Alexandria database"}, "ground_state": {"method": "r²SCAN", "program": "dft", "energy_above_hull_meV_per_atom": 75, "band_gap_eV": 4.54, "magnetic_order": "none"}, "notes_on_the_results": {"notes": ["The gap with spin–orbit coupling is HSE06's, less the 0.01 eV that the coupling takes from the gap in r²SCAN on this structure.", "The remaining notes are on the crystal's structure and ground state.", "The crystal lies 75 meV per atom above another structure of this formula, a measured one (COD 2106522) in space group Cmc2_1."], "on_the_method": {"known_error": "In our tests on 35 oxides of early transition metals to which it gave over 4 eV, HSE06's gap was always wider than the measured one, mostly an edge of absorption, by 1.0 eV on average."}}, "run_times": {"this_property": ["HSE06 single point with band energies (11 atoms, 30 k-points, bands at 6 k-points): 12 s on 16 vCPUs (AMD EPYC).", "r²SCAN+SOC single point with band energies (11 atoms, 48 k-points, with a search for the band edges over many further k-points): 22 s on 16 vCPUs (Intel Xeon).", "Together these used 9.1 vCPU-minutes.", "Of these, the runs added for a study of the band edges with spin–orbit coupling (methods run: r²SCAN+SOC) used 5.9 vCPU-minutes.", "A calculation may also rest on runs that weren't added for it."]}}